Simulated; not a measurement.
{"material": "amorphous SiO₂/largely crystalline HfO₂ with an oxide layer of 75% Al and 25% Li", "family": "dipole layers between amorphous silica and largely crystalline hafnia", "design": {"dopant": "Al", "codopant": "Li", "share": 25}, "added_cations_1e14_per_cm2": {"Al": 5.44, "Li": 1.81}, "method": "Learned potentials made this structure. NEP89 quenched the two films, and PET-MAD relaxed them, and then, with every mass set to 25 u, melted the middle of the stack at 5000 K, held it at 3200 K for 4.5 ps, cooled it to 1400 K in 9 ps and then to 100 K, and relaxed it. r²SCAN at 500 eV (PAW, Γ point, dipole correction) then relaxed it for up to 12 steps, towards 0.12 eV/Å. Atoms tagged 0 stayed where the potentials put them, and those tagged 2 moved as one body. The undoped stacks' and crystalline oxides' values were calculated beforehand in the DFT code, with the same PAW files. A threshold shift is the vacuum step of a blank, which is the same stack with a layer of HfO₂, less this stack's.", "check_against_measurements": "This method missed its check: for six elements, differences between mean shifts were 0.32 V off, where 0.25 was allowed and predicting no change gives 0.44. That supports a large change's direction, and not its size. The other quantities are unchecked. Measured with Al alone, in other stacks: +40 mV for each 10¹⁴/cm² (Suarez-Segovia et al., IEEE Electron Device Letters), and +0.12 V for 0.56 nm of its oxide (Zheng et al., IEEE Transactions on Electron Devices, 2022). No measured shift was compared for Li.", "limits": "There is no silicon channel, gate metal or fixed charge, and the layer was put at the interface by hand. The potentials have no explicit long-range electrostatics. PET-MAD's energies favour large dipoles more than r²SCAN's do, so it probably exaggerates differences between layers. The slab's free faces can set its gap. The melt's height is fixed by an assumed volume for each oxide, which the added thickness mostly repeats.", "note": "This is one small glass. Its step scatters from glass to glass by 0.6 to 1.2 V, depending on the layer, so only the mean of many is a prediction. A state's shares are as the DFT code divides it among the atoms, and another division would give other shares.", "zero_of_the_shifts": "The blank only adds HfO₂ to HfO₂, which should shift nothing, yet its vacuum step lies 0.26 ± 0.05 V from that of the stack with no layer, for an unknown cause. So the zero of these shifts is unsure by about that much, and those from the blank were mostly more negative than the measured ones.", "threshold_shift_of_all_cells_V": {"mean": -0.305, "standard_error": 0.081, "cells": 128, "mean_from_the_stack_with_no_layer": -0.041}, "r2SCAN": {"vacuum_step_hafnia_less_silica_eV": 0.502, "slab_gap_eV": 3.169, "highest_filled_state_shares": {"O": 0.94, "Si": 0.0, "Hf": 0.06, "Li": 0.0, "Al": 0.0}, "lowest_empty_state_shares": {"O": 0.44, "Si": 0.08, "Hf": 0.46, "Li": 0.01, "Al": 0.01}, "threshold_shift_V": -2.397, "largest_force_left_eV_per_angstrom": 0.103, "dopants": {"Al": {"effective_coordination_number": 4.11, "oxygen_bond_angstrom": 1.793, "share_of_its_oxygens_on_Si": 0.7, "share_of_its_oxygens_on_Hf": 0.35}, "Li": {"effective_coordination_number": 3.1, "oxygen_bond_angstrom": 2.03, "share_of_its_oxygens_on_Si": 1.0, "share_of_its_oxygens_on_Hf": 0.25}}, "Si_O_Si_bridges": 39, "oxygens_on_one_Si": 20, "O_O_bonds": 0}, "structure_from_the_learned_potentials": {"cell_angstrom": [10.5, 10.5, 28.0], "elements": "O O O O Si Si O Si Si Si Si O O Si O O O O Si O O O Si O O O Si Si O Si Si Si Si O O O O Si O O O Si O Si O O O O Si O O O O O O Si Si O Si O O O O O Si O O O O Si O O Hf O O O O O O O O O O O O O O Hf O Hf O Hf O O Hf O O O O O Hf Hf O Hf O O O O O Hf O Hf Hf Hf O Hf O Hf O Hf O O O O O O Hf Hf Hf O Hf O O O Hf Hf Hf O O O O Hf Hf O O Li Al O Al O O Al Al O Li O O Al O O Al O", "tags": "111001101011111101001001001001000101011101111011100000110100111010100101112111121122211222112212121121212222222112221212121211122212112121121112111111111111111111", "positions_angstrom": [[1.763, 3.306, 10.551], [1.174, 5.849, 10.804], [6.57, 0.929, 15.144], [1.158, 9.436, 7.13], [10.282, 9.322, 7.936], [6.85, 4.278, 11.095], [6.842, 0.799, 12.065], [3.871, 9.848, 6.444], [4.138, 8.33, 14.419], [7.702, 5.45, 6.396], [3.526, 0.284, 9.317], [4.388, 7.135, 10.853], [0.393, 8.281, 11.605], [8.617, 5.199, 13.356], [6.567, 8.729, 11.355], [10.399, 1.356, 10.961], [6.388, 6.367, 6.196], [1.406, 10.337, 11.833], [8.786, 3.986, 8.789], [4.925, 8.612, 6.274], [10.234, 4.436, 9.222], [4.45, 1.598, 8.766], [5.206, 7.167, 6.957], [9.0, 9.893, 11.622], [5.641, 7.363, 8.522], [8.546, 9.056, 5.356], [7.468, 10.015, 11.183], [4.771, 2.083, 7.252], [7.656, 3.997, 5.661], [1.24, 4.611, 9.763], [1.164, 9.407, 5.518], [3.706, 4.853, 7.852], [9.131, 0.048, 5.759], [4.72, 5.009, 9.114], [3.899, 6.18, 6.917], [7.814, 3.466, 10.014], [9.299, 10.493, 7.389], [2.683, 2.758, 13.981], [6.571, 7.707, 16.27], [5.519, 3.344, 11.167], [9.624, 7.906, 7.476], [10.499, 10.034, 11.004], [7.256, 0.249, 9.711], [9.458, 9.758, 14.54], [9.062, 0.844, 14.06], [0.422, 7.996, 5.11], [4.474, 10.418, 10.59], [6.617, 5.791, 10.6], [5.334, 6.393, 9.791], [3.931, 3.467, 7.021], [6.352, 2.299, 7.12], [4.395, 0.877, 6.209], [0.125, 0.099, 5.053], [2.744, 9.601, 5.259], [9.694, 4.202, 14.005], [1.504, 1.684, 11.144], [9.46, 7.758, 5.84], [9.427, 6.12, 12.266], [7.792, 2.586, 6.467], [8.871, 6.288, 5.62], [7.612, 4.235, 12.5], [8.845, 10.236, 16.089], [7.749, 6.02, 14.436], [8.246, 1.367, 5.477], [8.121, 1.146, 15.418], [8.867, 2.793, 7.678], [2.191, 0.98, 9.789], [2.251, 5.004, 8.551], [7.91, 5.144, 8.001], [0.392, 6.695, 11.935], [3.472, 9.816, 8.032], [0.045, 9.54, 9.474], [5.897, 1.453, 10.477], [2.906, 4.341, 13.559], [1.571, 9.5, 22.945], [3.383, 8.783, 12.961], [1.288, 5.348, 15.731], [0.743, 3.424, 17.714], [8.452, 9.248, 19.274], [6.813, 6.002, 22.947], [3.404, 9.633, 19.239], [5.851, 6.221, 18.602], [1.885, 7.75, 21.128], [9.628, 9.505, 22.895], [9.625, 6.009, 22.902], [3.442, 6.986, 14.922], [0.668, 5.957, 18.972], [5.666, 0.752, 22.516], [4.415, 4.259, 20.935], [8.257, 6.005, 21.425], [9.193, 4.908, 16.988], [4.577, 7.753, 18.901], [4.415, 0.752, 20.93], [7.141, 4.254, 21.132], [7.477, 6.039, 17.327], [7.14, 0.753, 21.131], [3.36, 5.965, 19.293], [4.371, 6.012, 22.893], [8.484, 5.95, 19.233], [3.448, 4.334, 17.269], [5.669, 4.254, 22.519], [5.035, 0.781, 18.878], [7.139, 7.754, 21.134], [4.824, 4.35, 18.747], [1.888, 0.752, 21.128], [9.668, 0.754, 20.941], [9.627, 2.503, 22.896], [6.814, 9.504, 22.947], [1.886, 4.256, 21.122], [3.003, 9.501, 21.411], [4.372, 9.505, 22.885], [2.489, 2.376, 17.342], [1.937, 9.401, 17.788], [0.423, 0.752, 22.522], [9.667, 4.256, 20.942], [5.665, 7.753, 22.52], [3.308, 7.742, 17.421], [0.423, 4.253, 22.523], [0.676, 9.331, 19.213], [0.421, 7.751, 22.526], [4.25, 9.639, 15.319], [1.57, 5.998, 22.946], [1.581, 2.696, 15.194], [1.57, 2.506, 22.939], [5.796, 9.307, 18.586], [3.253, 2.403, 19.202], [10.36, 3.757, 15.803], [3.006, 6.004, 21.414], [8.255, 9.504, 21.424], [4.373, 2.504, 22.884], [9.845, 4.355, 18.897], [6.814, 2.503, 22.943], [0.489, 9.401, 14.277], [5.568, 7.98, 13.639], [8.258, 2.503, 21.422], [10.017, 7.77, 18.856], [3.004, 2.505, 21.409], [4.29, 1.236, 17.056], [8.558, 2.832, 19.173], [9.668, 7.75, 20.941], [0.87, 7.763, 17.2], [2.079, 6.097, 17.526], [7.54, 9.353, 17.573], [4.415, 7.752, 20.932], [5.838, 2.605, 19.167], [8.928, 1.585, 12.326], [4.84, 0.814, 15.408], [6.953, 0.854, 17.79], [7.299, 2.6, 17.974], [1.385, 6.855, 13.229], [2.268, 2.067, 12.549], [1.542, 8.885, 12.941], [7.091, 7.646, 14.57], [4.002, 2.003, 14.462], [3.495, 3.91, 11.712], [8.745, 7.689, 17.303], [1.578, 0.67, 17.076], [4.934, 8.428, 11.893], [6.551, 4.153, 17.387], [8.606, 2.451, 16.224], [2.29, 5.806, 14.346], [8.378, 8.689, 14.078]]}, "structure_after_r2SCAN": {"cell_angstrom": [10.5, 10.5, 28.0], "elements": "O O O O Si Si O Si Si Si Si O O Si O O O O Si O O O Si O O O Si Si O Si Si Si Si O O O O Si O O O Si O Si O O O O Si O O O O O O Si Si O Si O O O O O Si O O O O Si O O Hf O O O O O O O O O O O O O O Hf O Hf O Hf O O Hf O O O O O Hf Hf O Hf O O O O O Hf O Hf Hf Hf O Hf O Hf O Hf O O O O O O Hf Hf Hf O Hf O O O Hf Hf Hf O O O O Hf Hf O O Li Al O Al O O Al Al O Li O O Al O O Al O", "tags": "111001101011111101001001001001000101011101111011100000110100111010100101112111121122211222112212121121212222222112221212121211122212112121121112111111111111111111", "positions_angstrom": [[1.725, 3.286, 10.559], [1.186, 5.83, 10.779], [6.866, 0.843, 15.091], [1.158, 9.436, 7.13], [10.282, 9.322, 7.936], [6.944, 4.257, 11.144], [6.872, 0.695, 12.119], [3.871, 9.848, 6.444], [4.339, 8.229, 14.488], [7.702, 5.45, 6.396], [3.529, 0.294, 9.307], [4.476, 6.998, 10.908], [0.484, 8.233, 11.638], [8.779, 5.108, 13.451], [6.628, 8.653, 11.346], [10.482, 1.272, 11.055], [6.388, 6.367, 6.196], [1.56, 10.252, 11.776], [8.786, 3.986, 8.789], [4.925, 8.612, 6.274], [10.249, 4.449, 9.161], [4.45, 1.598, 8.766], [5.206, 7.167, 6.957], [9.054, 9.824, 11.592], [5.641, 7.363, 8.522], [8.546, 9.056, 5.356], [7.513, 9.96, 11.189], [4.771, 2.083, 7.252], [7.656, 3.997, 5.661], [1.236, 4.589, 9.754], [1.164, 9.407, 5.518], [3.706, 4.853, 7.852], [9.131, 0.048, 5.759], [4.762, 4.979, 9.081], [3.899, 6.18, 6.917], [7.913, 3.464, 10.063], [9.299, 10.493, 7.389], [2.959, 2.642, 13.901], [6.942, 7.678, 16.397], [5.608, 3.322, 11.201], [9.624, 7.906, 7.476], [10.586, 9.954, 11.029], [7.237, 0.231, 9.748], [9.699, 9.667, 14.519], [9.3, 0.747, 14.056], [0.422, 7.996, 5.11], [4.439, 10.439, 10.594], [6.7, 5.744, 10.565], [5.402, 6.338, 9.774], [3.931, 3.467, 7.021], [6.352, 2.299, 7.12], [4.395, 0.877, 6.209], [0.125, 0.099, 5.053], [2.744, 9.601, 5.259], [9.875, 4.094, 14.027], [1.587, 1.638, 11.131], [9.46, 7.758, 5.84], [9.543, 6.08, 12.368], [7.792, 2.586, 6.467], [8.871, 6.288, 5.62], [7.691, 4.263, 12.56], [9.184, 10.143, 16.073], [7.979, 5.93, 14.592], [8.246, 1.367, 5.477], [8.398, 1.044, 15.466], [8.867, 2.793, 7.678], [2.172, 0.994, 9.711], [2.251, 5.004, 8.551], [7.91, 5.144, 8.001], [0.488, 6.648, 11.974], [3.472, 9.816, 8.032], [0.075, 9.498, 9.478], [5.875, 1.387, 10.584], [3.146, 4.244, 13.495], [2.166, 9.421, 22.931], [3.593, 8.663, 13.006], [1.624, 5.201, 15.722], [1.151, 3.247, 17.664], [9.058, 9.183, 19.261], [7.409, 5.923, 22.933], [3.958, 9.566, 19.202], [6.388, 6.116, 18.656], [2.481, 7.671, 21.114], [10.224, 9.426, 22.881], [10.22, 5.93, 22.888], [3.618, 6.878, 14.952], [1.213, 5.849, 18.87], [6.261, 0.674, 22.502], [5.011, 4.181, 20.921], [8.853, 5.927, 21.412], [9.629, 4.787, 16.993], [5.132, 7.668, 18.886], [5.011, 0.674, 20.916], [7.736, 4.176, 21.118], [7.968, 5.952, 17.354], [7.735, 0.675, 21.117], [3.893, 5.893, 19.248], [4.967, 5.933, 22.879], [9.04, 5.882, 19.222], [3.913, 4.244, 17.226], [6.265, 4.175, 22.505], [5.535, 0.694, 18.856], [7.735, 7.675, 21.12], [5.324, 4.254, 18.727], [2.484, 0.674, 21.114], [10.263, 0.675, 20.927], [10.223, 2.425, 22.882], [7.41, 9.425, 22.934], [2.481, 4.177, 21.108], [3.599, 9.423, 21.398], [4.968, 9.426, 22.871], [2.942, 2.306, 17.369], [2.486, 9.32, 17.764], [1.018, 0.673, 22.508], [10.262, 4.177, 20.928], [6.26, 7.674, 22.506], [3.873, 7.668, 17.39], [1.019, 4.174, 22.509], [1.25, 9.212, 19.195], [1.016, 7.672, 22.512], [4.494, 9.566, 15.327], [2.165, 5.92, 22.932], [1.861, 2.543, 15.086], [2.166, 2.427, 22.925], [6.366, 9.247, 18.73], [3.764, 2.343, 19.182], [10.717, 3.617, 15.787], [3.601, 5.925, 21.4], [8.851, 9.425, 21.41], [4.968, 2.426, 22.87], [10.362, 4.265, 18.888], [7.409, 2.425, 22.929], [0.724, 9.307, 14.246], [5.775, 7.812, 13.733], [8.853, 2.425, 21.408], [10.568, 7.678, 18.817], [3.6, 2.426, 21.396], [4.753, 1.183, 17.03], [9.063, 2.752, 19.144], [10.263, 7.672, 20.928], [1.406, 7.701, 17.134], [2.619, 6.035, 17.445], [8.038, 9.261, 17.644], [5.01, 7.673, 20.918], [6.348, 2.508, 19.149], [9.027, 1.473, 12.365], [5.146, 0.739, 15.369], [7.435, 0.772, 17.704], [7.791, 2.523, 17.954], [1.58, 6.761, 13.19], [2.535, 1.997, 12.431], [1.748, 8.82, 12.904], [7.341, 7.572, 14.684], [4.285, 1.876, 14.359], [3.572, 3.876, 11.646], [9.234, 7.602, 17.276], [2.097, 0.581, 17.046], [5.109, 8.187, 12.011], [7.011, 4.072, 17.379], [8.951, 2.35, 16.228], [2.501, 5.695, 14.296], [8.596, 8.599, 14.084]]}, "run_times": ["melt and quench of 2 cells with the learned potential PET-MAD, 64 runs (162 atoms): 2,732 to 5,122 s each on 4 vCPUs (AMD EPYC, Intel Xeon).", "r²SCAN relaxation, 128 runs (162 atoms): 128 to 1,038 s each on 16 vCPUs (AMD EPYC, Intel Xeon).", "HSE06 single point, 4 runs (162 atoms): 562 to 957 s each on 16 vCPUs (AMD EPYC, Intel Xeon)."]}